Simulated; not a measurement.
{"formula": "SrSn(IO3)6", "space_group": "R-3", "property": "orbital make-up of the electronic states", "method": {"name": "r²SCAN, with Löwdin's projections of the states", "program": "our DFT code", "known_error": "In our tests on 61 crystals, our DFT code and VASP agreed within 0.05 eV on a centre and 1 point on a share nine times in ten, but another choice of orbitals often changes a share by 10 to 60% of itself, and typically moves a centre by 0.1 eV, or by 0.3 for an early metal's d and 0.7 for a metal's p."}, "notes": ["Our DFT code projects the states on free atoms' orbitals, made orthogonal by Löwdin's method, and our own script averages over energy, so counts and shares are approximate.", "A shell's centre is the mean energy of the middle 80% of its filled states, over all its element's atoms, and its marks are the means around their 10% and 90% points. Its count includes its share of the bonds, so a formally empty shell has one too.", "What a shell has below the lowest energy that is counted, as in the 2s bands of N, O and F, is left out, so its count can be short.", "Energies are from the valence-band top, and states are counted down to −12 eV, or −17 for Sn 5s. A shell may have gaps between its marks, so its centre is a mean and needn't be a level. Weight in a distant band can pull a mark far out, and the centre too.", "The shares of the highest filled and the lowest empty state are means over any states that are degenerate with them. Those within 0.3 eV can differ, since a flatter band nearby can outweigh that state.", "The rest of the states lies in shells that aren't named, such as most elements' outer s, or in no orbital, as between the atoms. Most metals' empty p shells aren't projected on, so their neighbours' counts and shares take in part of that weight.", "The empty d shell of Sr is projected on for the shares, and not for the counts.", "The d shell of Sr is wide enough to take in part of the neighbours' states, so its weight in the filled states can be too high.", "These states are calculated without spin–orbit coupling, which would split I 5p and Sn 5p.", "The remaining notes are on the crystal's structure and ground state.", "The gap in r²SCAN is typically 20 to 30% too narrow, by our tests."], "values": {"filled_shells": {"Sn 5s": {"electrons_per_atom": 0.7, "centre_eV": -6.84, "lower_mark_eV": -11.0, "upper_mark_eV": -2.5}, "Sn 5p": {"electrons_per_atom": 1.0, "centre_eV": -4.47, "lower_mark_eV": -8.9, "upper_mark_eV": -1.8}, "I 5p": {"electrons_per_atom": 2.2, "centre_eV": -4.73, "lower_mark_eV": -7.1, "upper_mark_eV": -2.0}, "O 2p": {"electrons_per_atom": 4.9, "centre_eV": -2.05, "lower_mark_eV": -5.5, "upper_mark_eV": -0.3}}, "shares_within_0.3_eV_of_the_valence_band_top_percent": {"O 2p": 89, "I 5p": 4, "the rest": 7}, "shares_within_0.3_eV_of_the_conduction_band_bottom_percent": {"I 5p": 41, "O 2p": 26, "Sn 5s": 16, "the rest": 17}, "shares_of_the_highest_filled_state_percent": {"O 2p": 86, "I 5p": 5, "the rest": 9}, "shares_of_the_lowest_empty_state_percent": {"I 5p": 42, "O 2p": 25, "Sn 5s": 16, "the rest": 17}}, "structure": {"cell": {"a": 10.877, "c": 11.068}, "sites": [["Sr", "3a", 0, 0, 0], ["Sn", "3b", 0, 0, 0.5], ["I", "18f", 0.0414, 0.2692, 0.7167], ["O", "18f", 0.0536, 0.5431, 0.7194], ["O", "18f", 0.0624, 0.8634, 0.8008], ["O", "18f", 0.0541, 0.8767, 0.3954]], "relaxed_in": "r²SCAN", "starting_structure": "a calculated one from the Open Quantum Materials Database"}, "ground_state": {"method": "r²SCAN", "program": "our DFT code", "energy_above_hull_meV_per_atom": 0, "magnetic_order": "none"}, "run_times": {"this_property": ["Our DFT code, r²SCAN single point with density of states, 2 runs (26 atoms, 4×4×4 k-mesh, 8×8×8 k-mesh for the density of states): 49 to 62 s each on 16 vCPUs (Intel Xeon).", "Of these, the runs added for the analysis of the shells (methods run: r²SCAN) used 13 vCPU-minutes.", "Of these, the runs added for the analysis of the band edges (methods run: r²SCAN) used 17 vCPU-minutes.", "A calculation may also rest on runs that weren't added for it."]}}